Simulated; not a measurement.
{"material": "amorphous Al₀.₇Tm₀.₃O₁.₅ on monolayer WSe₂", "family": "amorphous insulators on monolayer channels", "design": {"channel": "WSe2", "host": "Al", "guest": "Tm", "share": 0.3, "nitrogen": 0}, "what": "one cell of amorphous Al₀.₇Tm₀.₃O₁.₅", "formula": "Al32Tm14O69", "method": "Quenched from the melt with the learned potential PET-MAD, which also gave the vibrations, and relaxed with its cell in r²SCAN (our DFT code). The gap with vibrations is from one snapshot, so its difference from the gap at rest is noisy. A gap is at Γ. It passes over one filled level for every 20 anions, and up to as many empty ones that are spread over fewer than ten atoms. Our DFT code is version 0.2.0, and VASP is version 6.6.1, in our patched build r10. PET-MAD gives forces in two ways, as the gradient of its energy and by a quicker direct prediction, which needn't agree with it. This cell was quenched with the gradient, and the glasses in the method's own check against measurements with the direct forces. The optical permittivity is from r²SCAN in VASP.", "check_against_measurements": {"summary": "This method failed its check, against 20 barriers for holes by photoemission on MoS₂ and WS₂ of one or more layers. A change of insulator was 1.31 eV off (root mean square), where 0.5 was allowed and predicting no change gives 1.28. The values were 1.0 eV off, and the worst, one each of TiO₂ and ZnO, 2.5 eV. Three changes of channel on silica were 0.95 eV off, against 0.57. Six conduction edges by internal photoemission were from 0.4 eV too low to 1.4 eV too high. These figures are from before hydrogen was tethered to the anions in the melt. The channel's gap, which the barrier for electrons subtracts, is unchecked, as are the density, the permittivity and the bonds.", "properties": {}}, "known_limit": "Where our DFT code holds a lanthanide's 4f shell in the core, it uses pslibrary's PAW files with an added f projector. That projector was set by agreement with VASP, so a repeat in VASP isn't wholly independent.", "caveats": ["The learned potential treated Tm as Lu. DFT has Tm with its 4f shell in the core, so the edges leave out any 4f levels.", "By our own rule, a cell is partly crystallised if its cations' strongest Bragg peak is over half a perfect crystal's. Glassy ones have 0.15 to 0.4 of it, and some lie between.", "The hybrid's gaps of these glasses can miss those of real films by about 2 eV either way. Silica's is 9.9 eV against a measured 8.9 (Afanas'ev and Stesmans, 2000)."], "quench_ps": 14.1, "partly_crystallised": false, "density_g_cm3": 4.871, "optical_permittivity_zz": 2.941, "gap_ev": {"r2scan": 4.14, "hse06": 5.193, "dielectric_dependent_pbe0": 6.791, "dielectric_dependent_pbe0_with_vibrations": 6.464}, "cations": {"Al": {"anions_around": 4.219, "median_bond_angstrom": 1.778}, "Tm": {"anions_around": 6.214, "median_bond_angstrom": 2.242}}, "largest_force_left_ev_angstrom": 0.04, "structure_from_learned_potential": {"lattice_angstrom": [[11.371, 0.0, 0.0], [0.0, 11.371, 0.0], [0.0, 0.0, 11.371]], "sites_fractional": [["O", 0.5999, 0.6432, 0.6575], ["O", 0.1424, 0.0001, 0.9628], ["O", 0.544, 0.8607, 0.5282], ["O", 0.6858, 0.5067, 0.5173], ["Al", 0.1143, 0.7362, 0.2546], ["O", 0.6002, 0.2806, 0.4224], ["O", 0.2735, 0.4034, 0.0465], ["Al", 0.6772, 0.8135, 0.2187], ["Tm", 0.7901, 0.9843, 0.8837], ["Al", 0.3622, 0.8405, 0.5786], ["O", 0.5894, 0.2001, 0.8434], ["Al", 0.5751, 0.0105, 0.5062], ["Al", 0.88, 0.1818, 0.0241], ["O", 0.1416, 0.0381, 0.7243], ["Al", 0.8301, 0.9937, 0.598], ["O", 0.2545, 0.7393, 0.193], ["Al", 0.8065, 0.4307, 0.9339], ["Tm", 0.8722, 0.5926, 0.1983], ["Al", 0.9586, 0.2412, 0.7827], ["Al", 0.5698, 0.3667, 0.8328], ["O", 0.0939, 0.7608, 0.406], ["O", 0.7824, 0.8577, 0.6524], ["O", 0.5725, 0.3524, 0.9928], ["O", 0.0426, 0.4381, 0.5472], ["Al", 0.3892, 0.9781, 0.3122], ["Al", 0.191, 0.3903, 0.5604], ["O", 0.0412, 0.724, 0.7061], ["O", 0.8754, 0.3618, 0.8193], ["O", 0.8529, 0.6198, 0.6621], ["O", 0.9096, 0.0067, 0.2945], ["O", 0.3275, 0.8895, 0.4232], ["Al", 0.3794, 0.4355, 0.3764], ["O", 0.7316, 0.0298, 0.4757], ["Tm", 0.0001, 0.6187, 0.5322], ["Tm", 0.1949, 0.5762, 0.0598], ["O", 0.9205, 0.1304, 0.8852], ["Tm", 0.5523, 0.665, 0.4775], ["Al", 0.8751, 0.7604, 0.7391], ["O", 0.7667, 0.7631, 0.8513], ["O", 0.5901, 0.2475, 0.1796], ["O", 0.4623, 0.4685, 0.5047], ["O", 0.7755, 0.0916, 0.7074], ["O", 0.9027, 0.9226, 0.03], ["O", 0.9779, 0.2058, 0.6274], ["Al", 0.6502, 0.1791, 0.7008], ["Tm", 0.4454, 0.0499, 0.8229], ["O", 0.8287, 0.7755, 0.2086], ["O", 0.9923, 0.1682, 0.1256], ["O", 0.6732, 0.962, 0.2413], ["O", 0.3841, 0.69, 0.5483], ["Tm", 0.4366, 0.7047, 0.1914], ["Tm", 0.2148, 0.205, 0.365], ["Al", 0.7353, 0.3103, 0.1938], ["Tm", 0.436, 0.392, 0.1205], ["O", 0.247, 0.4636, 0.6787], ["Tm", 0.2498, 0.3707, 0.8543], ["O", 0.5446, 0.0875, 0.6367], ["O", 0.1479, 0.0437, 0.4511], ["O", 0.7528, 0.4469, 0.2609], ["O", 0.6859, 0.4895, 0.8296], ["Al", 0.5892, 0.3817, 0.5298], ["Al", 0.3806, 0.7354, 0.9089], ["O", 0.7375, 0.1131, 0.0221], ["Al", 0.7618, 0.0484, 0.3242], ["O", 0.3115, 0.1709, 0.8589], ["O", 0.1306, 0.5266, 0.8929], ["O", 0.8087, 0.5585, 0.0221], ["O", 0.8862, 0.5818, 0.3931], ["O", 0.4158, 0.8963, 0.7142], ["O", 0.2013, 0.8542, 0.6022], ["O", 0.3796, 0.878, 0.9697], ["O", 0.0555, 0.6079, 0.1902], ["O", 0.3824, 0.6301, 0.028], ["Al", 0.0992, 0.1072, 0.5885], ["Al", 0.5182, 0.9268, 0.0379], ["Al", 0.1685, 0.1141, 0.8574], ["Al", 0.9221, 0.9003, 0.1806], ["O", 0.9632, 0.8904, 0.809], ["O", 0.6007, 0.9396, 0.8857], ["Al", 0.0325, 0.8887, 0.9511], ["Tm", 0.6627, 0.6592, 0.9506], ["O", 0.6008, 0.7891, 0.0807], ["Al", 0.5211, 0.2128, 0.3167], ["O", 0.5974, 0.7146, 0.3037], ["Al", 0.9686, 0.3057, 0.5073], ["O", 0.6228, 0.3321, 0.6719], ["O", 0.39, 0.2939, 0.296], ["O", 0.1033, 0.2537, 0.8346], ["Al", 0.0764, 0.8957, 0.6902], ["Tm", 0.3991, 0.5735, 0.6975], ["O", 0.4246, 0.5243, 0.2585], ["Al", 0.1325, 0.6645, 0.8249], ["O", 0.4956, 0.0705, 0.3798], ["O", 0.2361, 0.411, 0.4144], ["Tm", 0.596, 0.8241, 0.7254], ["O", 0.8131, 0.3249, 0.0552], ["O", 0.4358, 0.901, 0.1874], ["O", 0.0722, 0.8679, 0.1826], ["O", 0.7971, 0.1938, 0.2752], ["Al", 0.1702, 0.8912, 0.4552], ["O", 0.1103, 0.7538, 0.9536], ["O", 0.0273, 0.2394, 0.3735], ["O", 0.195, 0.2343, 0.5558], ["Al", 0.7187, 0.5462, 0.6763], ["Al", 0.7912, 0.4622, 0.4108], ["Al", 0.6002, 0.1888, 0.0114], ["O", 0.2831, 0.6875, 0.7996], ["O", 0.827, 0.3366, 0.482], ["O", 0.4904, 0.0807, 0.0266], ["Tm", 0.2454, 0.9308, 0.1082], ["O", 0.9826, 0.9692, 0.583], ["O", 0.5135, 0.6978, 0.8453], ["O", 0.2757, 0.0604, 0.2464], ["O", 0.4329, 0.4261, 0.8113], ["Al", 0.951, 0.1585, 0.268]]}, "structure_after_r2scan": {"lattice_angstrom": [[11.742, -0.058, 0.039], [-0.058, 11.019, 0.033], [0.039, 0.033, 11.416]], "sites_fractional": [["O", 0.5991, 0.6277, 0.6604], ["O", 0.1389, 0.0003, 0.9649], ["O", 0.5721, 0.8601, 0.5298], ["O", 0.6814, 0.5163, 0.4967], ["Al", 0.1141, 0.7331, 0.2534], ["O", 0.608, 0.2733, 0.4218], ["O", 0.2703, 0.3932, 0.0478], ["Al", 0.6718, 0.8178, 0.2172], ["Tm", 0.7879, 0.9809, 0.882], ["Al", 0.3446, 0.8368, 0.5891], ["O", 0.6023, 0.2125, 0.841], ["Al", 0.5836, 0.0161, 0.5073], ["Al", 0.8741, 0.1819, 0.0236], ["O", 0.1353, 0.0309, 0.7243], ["Al", 0.8298, 0.9936, 0.5991], ["O", 0.2515, 0.7406, 0.1936], ["Al", 0.8101, 0.4365, 0.9324], ["Tm", 0.8764, 0.5958, 0.1932], ["Al", 0.9643, 0.2476, 0.7859], ["Al", 0.5697, 0.3733, 0.8486], ["O", 0.0965, 0.7558, 0.4047], ["O", 0.7844, 0.853, 0.6544], ["O", 0.5642, 0.3549, 0.0033], ["O", 0.0518, 0.4419, 0.5457], ["Al", 0.3867, 0.9754, 0.3168], ["Al", 0.1936, 0.39, 0.5619], ["O", 0.0368, 0.7146, 0.7089], ["O", 0.8874, 0.3751, 0.8208], ["O", 0.8441, 0.6085, 0.6643], ["O", 0.9083, 0.009, 0.2922], ["O", 0.3252, 0.8897, 0.4328], ["Al", 0.3808, 0.4317, 0.3786], ["O", 0.7377, 0.0365, 0.4783], ["Tm", 0.9941, 0.6209, 0.533], ["Tm", 0.1937, 0.5705, 0.06], ["O", 0.9139, 0.1351, 0.8843], ["Tm", 0.5568, 0.6727, 0.4769], ["Al", 0.8677, 0.7511, 0.7429], ["O", 0.7594, 0.764, 0.8525], ["O", 0.595, 0.2415, 0.1836], ["O", 0.4632, 0.4624, 0.5037], ["O", 0.7753, 0.0924, 0.7081], ["O", 0.9045, 0.9248, 0.0294], ["O", 0.979, 0.2097, 0.6299], ["Al", 0.6629, 0.1933, 0.6982], ["Tm", 0.4547, 0.0607, 0.8122], ["O", 0.82, 0.7793, 0.206], ["O", 0.9841, 0.1811, 0.1234], ["O", 0.6709, 0.9683, 0.2507], ["O", 0.3916, 0.6926, 0.5525], ["Tm", 0.4322, 0.7046, 0.1875], ["Tm", 0.2111, 0.2025, 0.3696], ["Al", 0.7334, 0.3123, 0.1939], ["Tm", 0.4256, 0.3792, 0.1239], ["O", 0.2546, 0.4586, 0.6791], ["Tm", 0.254, 0.365, 0.8537], ["O", 0.5552, 0.1036, 0.6342], ["O", 0.141, 0.04, 0.4533], ["O", 0.757, 0.4523, 0.2575], ["O", 0.6861, 0.4853, 0.8412], ["Al", 0.5927, 0.3857, 0.5193], ["Al", 0.3791, 0.7332, 0.9064], ["O", 0.7358, 0.1074, 0.0226], ["Al", 0.7661, 0.0513, 0.3273], ["O", 0.31, 0.1646, 0.8542], ["O", 0.1385, 0.5206, 0.892], ["O", 0.8097, 0.5672, 0.0197], ["O", 0.8903, 0.5897, 0.3882], ["O", 0.4193, 0.9042, 0.704], ["O", 0.1915, 0.8451, 0.604], ["O", 0.3779, 0.8786, 0.9692], ["O", 0.0563, 0.6025, 0.1883], ["O", 0.375, 0.6273, 0.0264], ["Al", 0.0922, 0.1041, 0.5904], ["Al", 0.5132, 0.93, 0.0312], ["Al", 0.1705, 0.1082, 0.8535], ["Al", 0.9214, 0.9006, 0.1792], ["O", 0.958, 0.8833, 0.8119], ["O", 0.5961, 0.9418, 0.8792], ["Al", 0.0301, 0.887, 0.9517], ["Tm", 0.6576, 0.658, 0.9534], ["O", 0.5963, 0.7953, 0.0795], ["Al", 0.5253, 0.2072, 0.3192], ["O", 0.5889, 0.7142, 0.2972], ["Al", 0.9707, 0.3107, 0.508], ["O", 0.6459, 0.3556, 0.6625], ["O", 0.3954, 0.2855, 0.302], ["O", 0.1062, 0.2506, 0.8328], ["Al", 0.0664, 0.8882, 0.6914], ["Tm", 0.4053, 0.5689, 0.6972], ["O", 0.4171, 0.5206, 0.2561], ["Al", 0.1368, 0.6614, 0.8228], ["O", 0.494, 0.0645, 0.3855], ["O", 0.2415, 0.4068, 0.4163], ["Tm", 0.598, 0.8201, 0.7211], ["O", 0.8019, 0.3259, 0.051], ["O", 0.4309, 0.9051, 0.187], ["O", 0.067, 0.8651, 0.1804], ["O", 0.8014, 0.2011, 0.2779], ["Al", 0.1713, 0.8866, 0.4557], ["O", 0.1114, 0.7518, 0.9506], ["O", 0.0269, 0.2426, 0.3745], ["O", 0.1914, 0.23, 0.5588], ["Al", 0.7137, 0.524, 0.6739], ["Al", 0.7931, 0.4705, 0.4063], ["Al", 0.6058, 0.1905, 0.0166], ["O", 0.2842, 0.6893, 0.7953], ["O", 0.8349, 0.3506, 0.4881], ["O", 0.4911, 0.0885, 0.0196], ["Tm", 0.244, 0.9304, 0.1075], ["O", 0.978, 0.9675, 0.5862], ["O", 0.5096, 0.695, 0.8457], ["O", 0.2732, 0.0564, 0.2529], ["O", 0.4362, 0.4169, 0.8111], ["Al", 0.9497, 0.1666, 0.2667]]}, "run_times": ["r²SCAN and HSE06 on the channel in our DFT code, 2 runs (3 to 12 atoms): 24 to 45 s each on 16 vCPUs (AMD EPYC, Intel Xeon).", "melt and quench of the film with PET-MAD, 16 runs (147 atoms): 2,008 to 3,224 s each on 4 vCPUs (AMD EPYC).", "relaxation of the sheet on the film with PET-MAD and D3, 16 runs (183 atoms): 405 to 736 s each on 4 vCPUs (AMD EPYC, Intel Xeon).", "r²SCAN+rVV10 relaxation of the stack in our DFT code, 16 runs (183 atoms): 72 to 157 s each on 16 vCPUs (AMD EPYC).", "melt, quench and vibrations of the glass with PET-MAD, on its energy's gradient, 6 runs (115 atoms): 3,585 to 3,791 s each on 4 vCPUs (AMD EPYC, Intel Xeon).", "r²SCAN relaxation of the glass in our DFT code, 6 runs (115 atoms): 138 to 377 s each on 16 vCPUs (AMD EPYC, Intel Xeon).", "levels of the glass in our DFT code, once with HSE06 and twice with dielectric-dependent PBE0, 6 runs (115 atoms): 212 to 679 s each on 16 vCPUs (AMD EPYC, Intel Xeon)."]}